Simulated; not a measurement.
{"formula": "C16H20Gd2O20S2", "space_group": "P-1", "property": "orbital make-up of the electronic states", "method": {"name": "r²SCAN+rVV10, with Löwdin's projections of the states", "program": "our DFT code", "known_error": "In our tests on 61 crystals, our DFT code and VASP agreed within 0.05 eV on a centre and 1 point on a share nine times in ten, but another choice of orbitals often changes a share by 10 to 60% of itself, and typically moves a centre by 0.1 eV, or by 0.3 for an early metal's d and 0.7 for a metal's p."}, "notes": ["Our DFT code projects the states on free atoms' orbitals, made orthogonal by Löwdin's method, and our own script averages over energy, so counts and shares are approximate.", "A shell's centre is the mean energy of the middle 80% of its filled states, over all its element's atoms, and its marks are the means around their 10% and 90% points. Its count includes its share of the bonds, so a formally empty shell has one too.", "r²SCAN puts Gd's filled 4f states about 3 eV too high, and its empty ones too low.", "Energies are from the valence-band top, and states are counted down to −12 eV. A shell may have gaps between its marks, so its centre is a mean and needn't be a level. Weight in a distant band can pull a mark far out, and the centre too.", "The shares of the highest filled and the lowest empty state are means over any states that are degenerate with them. Those within 0.3 eV can differ, since a flatter band nearby can outweigh that state.", "The rest of the states lies in shells that aren't named, such as most elements' outer s, or in no orbital, as between the atoms. Most metals' empty p shells aren't projected on, so their neighbours' counts and shares take in part of that weight.", "The d shell of Gd is wide enough to take in part of the neighbours' states, so its weight in the filled states can be too high.", "These states are calculated without spin–orbit coupling, which would split Gd 4f.", "The remaining notes are on the crystal's structure and ground state.", "The gap in r²SCAN+rVV10 is typically 20 to 30% too narrow, by our tests.", "r²SCAN+rVV10 can choose the wrong magnetic order, or give one to a crystal that really has none."], "caution": "Some of these results are doubtful; see the notes after them.", "values": {"filled_shells": {"Gd 5d": {"electrons_per_atom": 1.1, "centre_eV": -4.1, "lower_mark_eV": -7.5, "upper_mark_eV": -1.3}, "Gd 4f": {"electrons_per_atom": 7.0, "centre_eV": -2.67, "lower_mark_eV": -3.0, "upper_mark_eV": -2.3}, "H 1s": {"electrons_per_atom": 0.5, "centre_eV": -6.02, "lower_mark_eV": -8.9, "upper_mark_eV": -2.7}, "C 2p": {"electrons_per_atom": 2.6, "centre_eV": -4.38, "lower_mark_eV": -9.4, "upper_mark_eV": -0.4}, "O 2p": {"electrons_per_atom": 4.8, "centre_eV": -3.41, "lower_mark_eV": -7.4, "upper_mark_eV": -0.9}, "S 3p": {"electrons_per_atom": 1.5, "centre_eV": -6.61, "lower_mark_eV": -10.1, "upper_mark_eV": -4.0}}, "shares_within_0.3_eV_of_the_valence_band_top_percent": {"C 2p": 83, "O 2p": 16, "the rest": 1}, "shares_within_0.3_eV_of_the_conduction_band_bottom_percent": {"C 2p": 52, "O 2p": 36, "Gd 4f": 5, "Gd 5d": 2, "H 1s": 1, "the rest": 4}, "shares_of_the_highest_filled_state_percent": {"C 2p": 79, "O 2p": 20, "the rest": 1}, "shares_of_the_lowest_empty_state_percent": {"C 2p": 47, "O 2p": 40, "Gd 4f": 6, "Gd 5d": 3, "H 1s": 1, "the rest": 3}, "other_spins_edge_below_the_valence_band_top_eV": 0.01, "other_spins_edge_above_the_conduction_band_bottom_eV": 0.02, "top_and_bottom_have_opposite_spins": true}, "structure": {"cell": {"a": 7.654, "b": 8.547, "c": 10.277, "alpha": 71.01, "beta": 87.17, "gamma": 68.71}, "sites": [["Gd", "2i", 0.1697, 0.2243, 0.1084], ["H", "2i", 0.2212, 0.2408, 0.6343], ["H", "2i", 0.2581, 0.8314, 0.4022], ["H", "2i", 0.2687, 0.3361, 0.3848], ["H", "2i", 0.2871, 0.6328, 0.2696], ["H", "2i", 0.2561, 0.5518, 0.0697], ["H", "2i", 0.3003, 0.0399, 0.4262], ["H", "2i", 0.4495, 0.3885, 0.1329], ["H", "2i", 0.4319, 0.8799, 0.9722], ["H", "2i", 0.425, 0.0525, 0.8605], ["H", "2i", 0.4685, 0.0769, 0.344], ["C", "2i", 0.0883, 0.9158, 0.0324], ["C", "2i", 0.1765, 0.417, 0.8079], ["C", "2i", 0.2081, 0.4841, 0.6593], ["C", "2i", 0.2171, 0.6524, 0.5924], ["C", "2i", 0.2292, 0.3706, 0.5832], ["C", "2i", 0.2463, 0.7041, 0.4529], ["C", "2i", 0.2552, 0.424, 0.4433], ["C", "2i", 0.2641, 0.5905, 0.3782], ["O", "2i", 0.0212, 0.8803, 0.7153], ["O", "2i", 0.0578, 0.5148, 0.8657], ["O", "2i", 0.0877, 0.7738, 0.0223], ["O", "2i", 0.2177, 0.935, 0.0887], ["O", "2i", 0.2674, 0.2555, 0.8752], ["O", "2i", 0.2936, 0.9233, 0.6023], ["O", "2i", 0.3173, 0.4224, 0.102], ["O", "2i", 0.3394, 0.0847, 0.3338], ["O", "2i", 0.3339, 0.6739, 0.8144], ["O", "2i", 0.5101, 0.0768, 0.111], ["S", "2i", 0.2175, 0.7924, 0.6879]], "relaxed_in": "r²SCAN+rVV10", "starting_structure": "a measured one from the Crystallography Open Database"}, "ground_state": {"method": "r²SCAN+rVV10", "program": "our DFT code", "energy_above_hull_meV_per_atom": 116, "magnetic_order": "ferromagnetic", "kind_of_order_is_decided_in_this_method": false}, "notes_on_the_results": {"notes": ["What a shell has below the lowest energy that is counted, as in the 2s bands of N, O and F, is left out, so its count can be short. That limit may run through a band here, so the marks and centres of S 3p may depend on it.", "The remaining notes are on the crystal's structure and ground state.", "Its volume ends 5% smaller than in the measured structure from which it began. The calculation leaves out thermal and zero-point expansion.", "The magnetic order is undecided, since the lowest states are too close to rank with confidence."]}, "run_times": {"this_property": ["Our DFT code, r²SCAN+rVV10 single point with density of states (60 atoms, 48 k-points, 384-point k-mesh for the density of states, spin-polarised): 7.7 min on 16 vCPUs (AMD EPYC)."]}}